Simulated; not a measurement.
{"formula": "YFe5B2", "space_group": "Immm", "property": "Bader charges", "method": {"name": "r²SCAN, with Bader's analysis of the density", "program": "our DFT code", "known_error": "In our tests on over 100 crystals, our DFT code's and VASP's mean charges of an element differed by 0.01 e in the median, and by about 0.3 e at most, in perchlorates, where our DFT code's match a calculation with all the electrons."}, "notes": ["A Bader charge is not an oxidation state: in a salt it's usually smaller, and in an alloy it also counts how the atoms share the space.", "Our own script averages the atoms' charges, and gives any maximum of the density on a bond between two like atoms of a non-metal or metalloid to those atoms.", "Electrons between the atoms, as in an electride, count as an atom's unless the density has a maximum there.", "The remaining notes are on the crystal's structure and ground state.", "r²SCAN puts the magnetic metals Cr, Fe and Co too low in energy beside many of their compounds, so one that has been made can seem unstable, most of all where that element is among its competing phases.", "r²SCAN can give a metal moments that are too large, or that the real one lacks, and can choose the wrong order."], "values": {"mean_charges_e": {"Y": 1.64, "Fe": 0.06, "B": -0.97}, "mean_basin_volumes_Å3": {"Y": 13.8, "Fe": 11.9, "B": 10.4}}, "structure": {"cell": {"a": 3.275, "b": 6.608, "c": 8.703}, "sites": [["Y", "2a", 0, 0, 0], ["Fe", "2d", 0.5, 0, 0.5], ["Fe", "8l", 0, 0.1843, 0.3385], ["B", "4j", 0.5, 0, 0.2504]], "relaxed_in": "r²SCAN", "starting_structure": "a calculated one from the Alexandria database"}, "ground_state": {"method": "r²SCAN", "program": "our DFT code", "energy_above_hull_meV_per_atom": 27, "magnetic_order": "ferromagnetic"}, "run_times": {"this_property": ["Our DFT code, r²SCAN single point with Bader charges (8 atoms, 1,152 k-points, spin-polarised): 33 s on 16 vCPUs (AMD EPYC)."]}}